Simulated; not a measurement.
{"formula": "La3Ag2Al9", "space_group": "Immm", "property": "optical response and colour of a metal", "method": {"name": "r²SCAN", "program": "dft", "known_error": "In our tests on 21 metals, its reflectance near 633 nm missed the measured one by 4 percentage points in the median, but by 19 to 28 in copper, TiN and AuAl₂, and in an earlier test by 38 in VN."}, "notes": ["The spectrum is that of independent particles, without local fields or spin–orbit coupling. The free electrons' damping isn't calculated, but taken as 0.1 eV. The transitions between bands are smeared by 0.1 eV, and their lifetimes, which would smooth peaks and dips, are left out.", "A reflectance is a flat surface's at normal incidence, and the colour is that of its mirror reflection in daylight. They and ε are means over polarisations. The film is free-standing and has that mean ε, and the sunlight is AM1.5G. The sphere is far smaller than the wavelength, and a value for a range is a mean over photon energy.", "r²SCAN misplaces the f levels of La, so the transitions from or to them are unreliable.", "The lowest plasmon is taken as the first energy at which ε₁ rises through zero with an ε₂ under 2, or under 5 if that zero is sharp. The strongest peak of energy loss can lie far higher. Over 8 eV ε₁ often grazes zero, so the plasmon can be many eV wide, and another zero could have counted. Its energy hasn't been tested against measurement."], "structure": {"cell": {"a": 4.471, "b": 10.207, "c": 12.949}, "sites": [["La", "2a", 0, 0, 0], ["La", "4i", 0, 0, 0.3132], ["Ag", "4h", 0, 0.2193, 0.5], ["Al", "2d", 0.5, 0, 0.5], ["Al", "8l", 0, 0.276, 0.1298], ["Al", "8l", 0, 0.3679, 0.3344]], "relaxed_in": "r²SCAN", "starting_structure": "a calculated one from the Alexandria database"}, "values": {"unscreened_plasma_energy_of_free_electrons_eV": 3.03, "least_unscreened_plasma_energy_over_polarisations_eV": 2.72, "polarisation_of_plasmon_and_onset": "along b", "lowest_plasmon_eV": 13.11, "interband_onset_eV": null, "reflectance_percent": {"450 nm": 59, "550 nm": 61, "633 nm": 61, "650 nm": 61}, "permittivity_at_633_nm": {"ε1": -2.1, "ε2": 29}, "interband_ε2": {"0.5 eV": 62, "0.75 eV": 40, "1 eV": 39, "1.25 eV": 34, "1.5 eV": 31, "2 eV": 28, "3 eV": 15, "5 eV": 7.6}, "plasmonic_quality_−ε1/ε2_at_633_nm": 0.07, "colour_CIELAB": {"L*": 82, "a*": -1, "b*": 1, "C*": 1}, "sunlight_absorbed_by_an_opaque_piece_percent": 39, "daylight_through_a_10_nm_film_percent": 17, "width_of_hyperbolic_range_eV": 0.0, "absorption_of_a_small_sphere_in_water_um2_per_um3": {"400 to 700 nm": 13, "700 to 1350 nm": 4.1}, "mean_interband_ε2_from_800_to_2500_nm": 39}, "ground_state": {"method": "r²SCAN", "program": "dft", "energy_above_hull_meV_per_atom": 54, "magnetic_order": "none"}, "notes_on_the_results": {"notes": ["The free electrons' plasma energy is 3.03 eV (3.2 along a, 3.2 along b and 2.7 along c). The plasmon is given for light polarised along b, where the crystal conducts best. That polarisation's ε₁ first rises through zero at 0.81 eV, but with an ε₂ of 43 that is too damped to count as a plasmon. The lowest zero that is sharp, or has little loss, is the plasmon at 13.11 eV.", "For light polarised along b, the ε₂ of the transitions between bands is already over 1 at 0.3 eV, the lowest energy that is looked at, so no onset is given. A clear window, in which it stays under 1 just above the plasmon, is looked for only where the plasmon lies under 5 eV.", "At 633 nm, depending on the polarisation, it reflects 59% along a, 60% along b and 63% along c, a contrast of 4 points.", "The absorption of a small sphere of it in water has no strong, clear peak between 0.5 and 5 eV, but rises to 70 μm² per μm³ by 5 eV. The sphere's plasmon needs ε₁ near −3.5 and a small ε₂.", "From 1.08 eV to 1.90 eV, ε₁ is negative for one polarisation and positive for another, and that is the widest of several such stretches. But to count as hyperbolic it has to be larger in size than ε₂ in both, and no such range is 0.05 eV wide. Within that stretch it comes nearest at 1.36 eV, where ε is 9.3 + 31i along a, −7.0 + 33i along b and 8.3 + 32i along c."]}, "run_times": {"this_property": ["r²SCAN single point with independent-particle optics (14 atoms, 288 k-points, 144-point k-mesh for the optics, 171 bands, k·p interpolation between the k-points): 37 s on 16 vCPUs (AMD EPYC)."]}}